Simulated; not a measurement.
{"formula": "Y4RuCd", "space_group": "F-43m", "property": "optical response and colour of a metal", "method": {"name": "r²SCAN", "program": "dft", "known_error": "In our tests on 21 metals, its reflectance near 633 nm missed the measured one by 4 percentage points in the median, but by 19 to 28 in copper, TiN and AuAl₂, and in an earlier test by 38 in VN."}, "notes": ["The spectrum is that of independent particles, without local fields or spin–orbit coupling. The free electrons' damping isn't calculated, but taken as 0.1 eV. The transitions between bands are smeared by 0.1 eV, and their lifetimes, which would smooth peaks and dips, are left out.", "A reflectance is a flat surface's at normal incidence, and the colour is that of its mirror reflection in daylight. They and ε are means over polarisations. The film is free-standing and has that mean ε, and the sunlight is AM1.5G. The sphere is far smaller than the wavelength, and a value for a range is a mean over photon energy. The dip is the lowest clear local minimum from 390 to 750 nm, and its place is only rough.", "The lowest plasmon is taken as the first energy at which ε₁ rises through zero with an ε₂ under 2, or under 5 if that zero is sharp. The strongest peak of energy loss can lie far higher. Over 8 eV ε₁ often grazes zero, so the plasmon can be many eV wide, and another zero could have counted. Its energy hasn't been tested against measurement."], "values": {"unscreened_plasma_energy_of_free_electrons_eV": 1.1, "lowest_plasmon_eV": 11.61, "interband_onset_eV": null, "reflectance_percent": {"450 nm": 59, "550 nm": 58, "633 nm": 51, "650 nm": 50}, "permittivity_at_633_nm": {"ε1": 5.2, "ε2": 21}, "dip_in_reflectance": {"wavelength_nm": 680, "reflectance_percent": 49}, "interband_ε2": {"0.5 eV": 60, "0.75 eV": 39, "1 eV": 38, "1.25 eV": 36, "1.5 eV": 24, "2 eV": 22, "3 eV": 13, "5 eV": 4.7}, "colour_CIELAB": {"L*": 80, "a*": -4, "b*": -1, "C*": 4}, "sunlight_absorbed_by_an_opaque_piece_percent": 42, "daylight_through_a_10_nm_film_percent": 19, "absorption_of_a_small_sphere_in_water_um2_per_um3": {"400 to 700 nm": 15, "700 to 1350 nm": 5.4}, "mean_interband_ε2_from_800_to_2500_nm": 37}, "structure": {"cell": {"a": 13.62}, "sites": [["Y", "16e", 0.0966, 0.0966, 0.0966], ["Y", "24f", 0.3109, 0, 0], ["Y", "24g", 0.5602, 0.25, 0.25], ["Ru", "16e", 0.8891, 0.8891, 0.8891], ["Cd", "16e", 0.3293, 0.3293, 0.3293]], "relaxed_in": "r²SCAN", "starting_structure": "a calculated one from the Materials Project"}, "ground_state": {"method": "r²SCAN", "program": "dft", "energy_above_hull_meV_per_atom": 1, "magnetic_order": "none"}, "notes_on_the_results": {"notes": ["The mean ε₁ first rises through zero at 0.62 eV, but with an ε₂ of 46 that is too damped to count as a plasmon. The lowest zero that is sharp, or has little loss, is the plasmon at 11.61 eV.", "Up to 8 eV, the mean ε₂ of the transitions between bands has local peaks of 25 at 2.2 eV and 6.9 at 5.5 eV. It is already over 1 at 0.3 eV, the lowest energy that is looked at, so no onset is given. A clear window, in which it stays under 1 just above the plasmon, is looked for only where the plasmon lies under 5 eV.", "Between 0.5 and 5 eV, a small sphere of it in water absorbs with its most prominent peak at 4.88 eV, where its cross-section for each volume is 99 μm² per μm³ and ε is −2.0 + 4.8i. The sphere's plasmon needs ε₁ near −3.5 and a small ε₂."]}, "run_times": {"this_property": ["r²SCAN single point with independent-particle optics (24 atoms, 5×5×5 k-mesh, 434 bands, k·p interpolation between the k-points): 3.9 min on 4 vCPUs (AMD EPYC)."]}}